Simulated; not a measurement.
{"formula": "FeAlF6", "space_group": "R-3", "property": "altermagnetism and spin splitting", "method": {"name": "r²SCAN+U (U = 2.5 eV on Fe)", "program": "dft", "known_error": "Its classing of a given order agreed with a second analysis for all 137 antiferromagnets in our tests, so it is as sure as the calculated order and structure."}, "notes": ["These values belong to the calculated collinear order, which may well not be the real one, and another order would have others.", "The remaining notes are on the crystal's structure and ground state.", "In our tests on five chlorides and bromides, the gap in r²SCAN with a U was up to 1.5 eV too narrow. We have tested no fluoride, whose gap may be several eV too narrow.", "r²SCAN+U can choose the wrong magnetic order, or give one to a crystal that really has none."], "structure": {"cell": {"a": 4.987, "c": 12.973}, "sites": [["Fe", "3a", 0, 0, 0], ["Al", "3b", 0, 0, 0.5], ["F", "18f", 0.013, 0.4046, 0.247]], "relaxed_in": "r²SCAN+U (U = 2.5 eV on Fe)", "starting_structure": "a calculated one from the Alexandria database"}, "values": {"is_altermagnet": false, "largest_spin_moment_within_a_sphere_μB": 4.13}, "ground_state": {"method": "r²SCAN+U", "program": "dft", "energy_above_hull_meV_per_atom": 13, "magnetic_order": "antiferromagnetic"}, "notes_on_the_results": {"notes": ["In the calculated order, spins are parallel out to 4.99 Å, and opposed in all of the Fe–Fe pairs at 5.20 Å and in all at 7.20 Å. The real crystal's pattern can be another.", "It isn't an altermagnet, since a translation takes one spin's atoms to the other's, which makes the two spins' bands the same at every k-point. None of the orders that were searched is one."]}}